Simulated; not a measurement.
{"formula": "Sr5OS4", "space_group": "I4", "property": "refractive index and optical absorption", "method": {"name": "r²SCAN+rVV10 by independent particles, moved to HSE06's gap, without excitons, local fields, phonons or spin–orbit coupling", "program": "dft", "known_error": "In our tests on 54 crystals with direct gaps over 1.2 eV, it missed the refractive index measured below the gap by 3% on average, while Abbe numbers were about a quarter too high, and absorption near the edge was often only half the measured."}, "notes": ["The onsets share the error of HSE06's gap. In our tests on 150 semiconductors to which it gave 1 to 4 eV, HSE06 missed the measured gap by 0.3 eV on average, and was up to about 1 eV too narrow in ionic ones.", "Coordinates of k are in the reciprocal axes of the conventional cell.", "The remaining notes are on the crystal's structure and ground state.", "The gap in r²SCAN+rVV10 is typically 20 to 30% too narrow, by our tests."], "structure": {"cell": {"a": 9.22, "c": 5.959}, "sites": [["Sr", "2a", 0, 0, 0], ["Sr", "8c", 0.0906, 0.2784, 0.4559], ["O", "2a", 0, 0, 0.415], ["S", "8c", 0.0955, 0.2992, 0.9536]], "relaxed_in": "r²SCAN+rVV10", "starting_structure": "a calculated one from the Alexandria database"}, "values": {"refractive_index_at_long_wavelengths": 2.05, "electronic_permittivity": 4.19, "refractive_index_at_589_nm": 2.12, "birefringence_at_long_wavelengths": 0.004, "birefringence_at_589_nm": 0.005, "abbe_number": 20, "onset_of_direct_absorption_at_1_per_μm_eV": 4.01, "onset_above_band_gap_eV": 0.37, "onset_of_direct_absorption_at_10_per_μm_eV": 4.24, "direct_absorption_at_589_nm_per_μm": 0, "efficiency_of_an_ideal_solar_cell_0.5_μm_thick_by_direct_absorption_percent": 0.0}, "ground_state": {"method": "r²SCAN+rVV10", "program": "dft", "energy_above_hull_meV_per_atom": 81, "magnetic_order": "none"}, "notes_on_the_results": {"notes": ["Every transition is moved up by 0.64 eV, which makes the least direct gap 3.93 eV, as in HSE06. The band gap in HSE06 is 3.65 eV, and without phonons nothing is absorbed between the two.", "The transition across r²SCAN+rVV10's least direct gap, at a point near k = (0.38, 0.5, 0), is weak: its Kane energy 2|p|²/m is 0.24 eV, as a mean over polarisations (0.30 across c and 0.13 along c). The first transition at that point whose mean Kane energy is 1 eV or more lies 0.19 eV higher.", "Some polarisation reaches 1 per μm at 4.01 eV, and at 4.11 eV all of them do, a spread of 0.11 eV. By axis, it is first reached at 4.01 eV across c and 4.11 eV along c.", "Up to 11 eV, the mean ε₂, smoothed by 0.1 eV, has a peak of 5.8 at 8.3 eV."]}, "run_times": {"this_property": ["HSE06 single point with band energies (10 atoms, 24 k-points, bands at 2 k-points): 14 s on 16 vCPUs (AMD EPYC).", "r²SCAN+rVV10 single point with independent-particle optics (10 atoms, 81 k-points, 112 bands, k·p interpolation between the k-points): 55 s on 4 vCPUs (AMD EPYC).", "r²SCAN+rVV10 single point with independent-particle optics (10 atoms, 81 k-points, 1 k-point for the optics, 46 empty bands): 31 s on 4 vCPUs (AMD EPYC).", "Together these used 9.5 vCPU-minutes."]}}